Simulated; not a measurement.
{"series": "Ir(CH2CHCCH2)*, on the clean faces of conductors", "what_changes": "the face", "about": "These values are gathered from the members' own records, and the series may have further members that aren't given here. A pair of members is compared in the methods that have both. The methods disagree on it if two put it in opposite orders, each by more than any stated margin, and it's otherwise too close to tell if one is within that margin. Signs are counted likewise. A percentage is null where the mean size is within the margin. Agreement between methods doesn't show that they're right.", "quantities": [{"quantity": "the energy of Ir(solid) + 4 CH4(g) → Ir(CH2CHCCH2)* + 5.5 H2(g), in eV", "methods_and_checks": ["Plane-wave PAW DFT. rev-vdW-DF2 made the structures and vibrations, from starts that learned potentials proposed, and r²SCAN+rVV10, optB88-vdW and RPBE are single points on those structures. optB88-vdW is close kin to rev-vdW-DF2, so their agreement shows little, and RPBE has no dispersion, so it binds large fragments too weakly. A star marks what is adsorbed. Each fragment is alone in its cell on a clean face, where a film that grows is crowded and rough. Energies are electronic, with no zero-point energy unless they say so. Against 9 binding energies of H, O and small molecules on Ru, Rh and Ir, derived from measurements, the mean absolute error was 0.33 eV (29% of the mean size) in rev-vdW-DF2, 0.49 (43%) in r²SCAN+rVV10, 0.33 (29%) in optB88-vdW and 0.29 (25%) in RPBE. In rev-vdW-DF2, all of them were too strong. RPBE's error is mostly that of NH₃ and two alkanes, which it binds too weakly or not at all. In rev-vdW-DF2, 7 differences between them of over 0.2 eV (0.61 on average) were 25% off, and 100% had the right sign. So rev-vdW-DF2 missed our pass mark (0.2 eV and 25%, with differences under 50% off and 85% right in sign). Trends between faces are barely tested. No measured case had a halogen, a precursor or a large ligand, or was on Mo or a compound. In all 26 whole reactions that were checked against tabulated enthalpies (of metal halides, carbonyls and RuO₄), all four methods put the way from the gaseous precursor to the film too far uphill, by a mean 1.6 to 1.9 eV a molecule (47% to 57% of the mean size). Their spread doesn't show this error, and how it's shared among the steps is unknown."], "members": [{"member": "Ir(111)", "rev-vdW-DF2": 4.42, "r²SCAN+rVV10": 4.74, "optB88-vdW": 4.39, "RPBE": 5.71}, {"member": "Ir(211)", "rev-vdW-DF2": 2.83, "r²SCAN+rVV10": 3.02, "optB88-vdW": 2.91, "RPBE": 4.24}], "agreement": {"margin": 0.05, "all methods but RPBE": {"on_each_member's_sign": {"agree": 2, "disagree": 0}, "on_each_pair's_order": {"agree": 1, "disagree": 0}}, "all methods": {"on_each_member's_sign": {"agree": 2, "disagree": 0}, "on_each_pair's_order": {"agree": 1, "disagree": 0}}, "r²SCAN+rVV10 against rev-vdW-DF2": {"on_each_member's_sign": {"agree": 2, "disagree": 0}, "on_each_pair's_order": {"agree": 1, "disagree": 0}, "mean_difference": 0.255, "mean_absolute_difference_as_percent_of_the_mean_size": 7.0, "mean_absolute_difference_in_changes_between_members_as_percent_of_their_mean_size": 8.2}, "optB88-vdW against rev-vdW-DF2": {"on_each_member's_sign": {"agree": 2, "disagree": 0}, "on_each_pair's_order": {"agree": 1, "disagree": 0}, "mean_difference": 0.025, "mean_absolute_difference_as_percent_of_the_mean_size": 1.5, "mean_absolute_difference_in_changes_between_members_as_percent_of_their_mean_size": 6.9}, "RPBE against rev-vdW-DF2": {"on_each_member's_sign": {"agree": 2, "disagree": 0}, "on_each_pair's_order": {"agree": 1, "disagree": 0}, "mean_difference": 1.35, "mean_absolute_difference_as_percent_of_the_mean_size": 37.2, "mean_absolute_difference_in_changes_between_members_as_percent_of_their_mean_size": 7.5}}}]}